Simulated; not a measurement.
{"material": "amorphous Hf₆₇Si₂₆Zr₇ oxide", "family": "amorphous high-κ oxides", "design": {"base": "Hf", "second": "Zr", "second_percent": 7, "third": "Si", "third_percent": 26, "fourth": null, "fourth_percent": 0, "nitrogen": 0}, "nominal_atomic_percent": {"Hf": 22.33, "O": 66.67, "Si": 8.67, "Zr": 2.33}, "method": "One cell of this glass, which learned potentials quenched from the melt and DFT then relaxed. One cell's values scatter about the glass's. Springs kept the hot anions from pairing. So fast a quench leaves more disorder than a real glass has, and the composition may really crystallise or unmix. VASP then calculated the cells in r²SCAN+rVV10 at one k-point, without spin. A learned potential proposes how the ions follow a strain or a field, and directions in which it slides are pinned. That can leave one cell's modulus a fifth too high. The moduli are Voigt's averages, an upper bound. Neighbours are counted within 1.32 times the cation's usual distance to its three nearest anions, and their means are over the cations. The mean bond length averages each kind of bond's median. The formation energy is from the elements' crystals and molecules, with no correction. The electrons' responses are plain r²SCAN's. The spectrum is of independent electrons on a finer mesh, with the empty bands raised by HSE06's shift. Tauc's line is fitted where α is 30,000 to 200,000 per cm, and no gap is given where it ends well below the cells' lowest transitions. The index is at 633 nm, from ε∞ in a finite field, with that spectrum's dispersion.", "check_against_measurements": {"summary": "Against measurements on dense films and bulk glasses of oxides and oxynitrides, this method's mean error, and its root-mean-square error in a change, were: density 1% low and 5% (45 cases); Young's modulus 18% low and 21% (29 cases); index 1% high and 3% (34 cases); dielectric constant κ 3% low and 37% (76 cases); Tauc gap 13% low and 23% (31 cases, and 1 with no value). Over amorphous materials of all sorts, they were 1% high and 2% for 50 bond lengths, and 1% high and 13% for 53 coordination numbers. No formation energy or thermal conductivity was compared.", "properties": {"density": {"bar": "met", "least_change_taken_as_resolved": "12%"}, "Young's modulus": {"bar": "missed, with an error in a change of 21% (23% among films), against a bar of 11% and 64% for predicting no change", "least_change_taken_as_resolved": "26%"}, "refractive index": {"bar": "missed, with an error in a change of 4.1% among films, against a bar of 3.5% and 19% for predicting no change", "least_change_taken_as_resolved": "7%"}, "dielectric constant κ": {"bar": "missed, with an error in a change of 37% (45% among films), against a bar of 15% and 90% for predicting no change", "least_change_taken_as_resolved": "57%"}, "Tauc gap": {"bar": "missed, with an error in a change of 23%, against a bar of 9% and 39% for predicting no change", "least_change_taken_as_resolved": "26%"}, "mean bond length": {"bar": "missed, with an error in a change of 2.7% among films, against a bar of 2% and 22% for predicting no change", "least_change_taken_as_resolved": "4%"}, "mean coordination number": {"bar": "missed, with an error in a change of 13% (15% among films), against a bar of 10% and 69% for predicting no change", "least_change_taken_as_resolved": "17%"}}}, "atoms_in_the_cell": {"Hf": 22, "O": 66, "Si": 8, "Zr": 3}, "density_g_per_cm3": 7.168, "youngs_modulus_gpa": 87.594, "mean_coordination": 5.727, "mean_bond_length_angstrom": 2.019, "formation_energy_ev_per_atom": -3.488, "bulk_modulus_gpa": 87.43, "shear_modulus_gpa": 32.855, "failures": [], "structure_from_the_learned_potential": {"cubic_cell_side_angstrom": 10.848, "positions_angstrom": {"Hf": [[1.893, 1.747, 3.742], [7.822, 9.328, 5.989], [10.604, 9.649, 4.346], [7.336, 8.231, 9.139], [1.461, 10.838, 1.145], [3.868, 8.315, 10.402], [3.499, 4.031, 0.562], [9.54, 8.405, 0.815], [8.717, 6.721, 3.974], [0.036, 3.477, 1.539], [9.168, 6.423, 7.343], [1.563, 4.69, 7.97], [3.775, 8.187, 6.832], [5.321, 3.401, 3.241], [10.679, 3.812, 5.388], [10.373, 1.262, 6.936], [4.668, 10.533, 4.174], [6.4, 5.336, 5.782], [6.317, 5.712, 1.276], [0.927, 6.713, 4.995], [5.341, 5.511, 8.59], [5.119, 0.677, 1.196]], "O": [[1.547, 4.779, 1.038], [5.764, 1.409, 3.346], [6.921, 3.614, 1.828], [9.855, 4.99, 0.606], [9.359, 4.962, 8.718], [0.354, 3.238, 3.447], [9.259, 2.382, 0.755], [7.182, 5.845, 3.082], [7.339, 7.807, 1.095], [10.414, 10.249, 0.779], [5.5, 7.37, 9.639], [7.13, 1.087, 0.986], [10.06, 0.947, 8.862], [4.476, 2.559, 1.398], [8.762, 8.45, 7.624], [3.964, 10.116, 6.275], [0.401, 3.141, 7.423], [3.238, 8.686, 8.651], [9.22, 2.498, 5.715], [0.976, 5.784, 9.502], [5.479, 9.583, 0.155], [7.285, 7.622, 5.161], [8.07, 0.613, 6.841], [4.613, 4.985, 2.083], [0.809, 0.097, 3.198], [2.703, 9.19, 1.078], [4.933, 7.527, 1.607], [5.44, 1.256, 7.254], [7.215, 1.069, 9.257], [6.667, 3.386, 4.783], [3.424, 5.238, 8.119], [3.13, 3.405, 3.495], [2.883, 6.665, 0.284], [8.758, 10.379, 4.533], [0.921, 1.952, 5.417], [9.403, 8.242, 2.802], [0.105, 10.394, 6.123], [1.243, 8.286, 3.673], [1.968, 4.649, 5.569], [3.634, 1.358, 5.182], [0.445, 7.382, 0.811], [7.242, 6.489, 8.018], [4.984, 4.779, 10.437], [10.018, 7.812, 5.371], [9.083, 7.144, 10.023], [1.446, 2.027, 1.5], [4.2, 0.914, 10.256], [8.347, 9.556, 10.331], [6.35, 10.573, 5.228], [2.898, 1.244, 7.862], [3.415, 0.385, 2.582], [6.515, 9.692, 7.861], [7.417, 5.259, 10.527], [3.982, 8.614, 4.111], [6.099, 4.239, 7.312], [4.643, 4.91, 4.729], [2.477, 6.047, 3.593], [0.144, 5.648, 6.71], [1.697, 0.509, 10.106], [2.603, 3.057, 9.756], [8.54, 1.954, 3.136], [2.103, 7.487, 6.332], [8.49, 5.381, 5.753], [5.909, 9.856, 2.554], [10.387, 5.503, 4.024], [5.103, 6.744, 6.709]], "Si": [[6.047, 8.716, 1.447], [1.305, 6.197, 0.163], [3.947, 0.846, 6.718], [7.893, 2.319, 1.723], [3.081, 4.761, 4.394], [8.972, 5.476, 10.185], [6.756, 0.502, 7.856], [2.862, 1.446, 9.501]], "Zr": [[8.874, 0.65, 10.317], [2.96, 7.832, 2.665], [7.547, 1.508, 4.803]]}}, "structure_relaxed_by_dft": {"cubic_cell_side_angstrom": 10.829, "positions_angstrom": {"Hf": [[1.884, 1.753, 3.745], [7.831, 9.307, 5.976], [10.573, 9.622, 4.298], [7.322, 8.218, 9.126], [1.464, 10.826, 1.148], [3.872, 8.309, 10.371], [3.474, 4.036, 0.594], [9.511, 8.401, 0.818], [8.695, 6.685, 3.96], [0.026, 3.488, 1.572], [9.166, 6.433, 7.321], [1.565, 4.669, 7.963], [3.791, 8.18, 6.752], [5.325, 3.402, 3.238], [10.633, 3.811, 5.403], [10.361, 1.233, 6.907], [4.651, 10.527, 4.175], [6.407, 5.312, 5.772], [6.284, 5.707, 1.246], [0.927, 6.698, 4.989], [5.354, 5.486, 8.59], [5.113, 0.682, 1.189]], "O": [[1.523, 4.79, 1.057], [5.753, 1.402, 3.344], [6.9, 3.617, 1.808], [9.821, 5.003, 0.627], [9.368, 4.962, 8.695], [0.355, 3.233, 3.473], [9.248, 2.403, 0.724], [7.139, 5.821, 3.082], [7.337, 7.784, 1.115], [10.39, 10.24, 0.785], [5.512, 7.325, 9.671], [7.12, 1.087, 0.986], [10.06, 0.909, 8.835], [4.474, 2.555, 1.396], [8.758, 8.45, 7.623], [3.926, 10.136, 6.249], [0.382, 3.131, 7.405], [3.301, 8.664, 8.594], [9.196, 2.46, 5.695], [0.984, 5.792, 9.485], [5.483, 9.566, 0.147], [7.28, 7.578, 5.181], [8.054, 0.583, 6.821], [4.591, 4.995, 2.094], [0.796, 0.109, 3.188], [2.703, 9.179, 1.066], [4.92, 7.522, 1.608], [5.432, 1.256, 7.228], [7.215, 1.066, 9.236], [6.673, 3.377, 4.77], [3.43, 5.189, 8.125], [3.112, 3.411, 3.455], [2.881, 6.662, 0.298], [8.727, 10.37, 4.495], [0.916, 1.928, 5.427], [9.384, 8.235, 2.812], [0.077, 10.335, 6.088], [1.249, 8.276, 3.666], [1.959, 4.625, 5.563], [3.631, 1.405, 5.162], [0.438, 7.386, 0.821], [7.239, 6.481, 7.99], [4.97, 4.768, 10.446], [9.984, 7.793, 5.358], [9.059, 7.138, 10.007], [1.434, 2.046, 1.497], [4.186, 0.904, 10.229], [8.311, 9.542, 10.327], [6.335, 10.522, 5.215], [2.885, 1.285, 7.846], [3.388, 0.383, 2.578], [6.489, 9.663, 7.843], [7.395, 5.238, 10.478], [3.979, 8.584, 4.155], [6.118, 4.217, 7.311], [4.633, 4.87, 4.744], [2.483, 6.046, 3.603], [0.147, 5.637, 6.693], [1.681, 0.513, 10.088], [2.581, 3.068, 9.756], [8.542, 1.977, 3.111], [2.105, 7.444, 6.34], [8.505, 5.348, 5.733], [5.878, 9.846, 2.553], [10.374, 5.501, 3.991], [5.094, 6.708, 6.716]], "Si": [[6.044, 8.703, 1.449], [1.3, 6.201, 0.169], [3.929, 0.882, 6.698], [7.887, 2.332, 1.696], [3.073, 4.743, 4.39], [8.956, 5.465, 10.162], [6.738, 0.494, 7.842], [2.845, 1.458, 9.49]], "Zr": [[8.876, 0.65, 10.298], [2.967, 7.819, 2.663], [7.547, 1.485, 4.776]]}}, "run_times": ["melt and quench on the learned potential PET-MAD-S 1.6, 6 runs (99 to 102 atoms): 4,105 to 4,655 s each on 4 vCPUs (Intel Xeon).", "r²SCAN+rVV10 relaxation in VASP, 6 runs (99 to 102 atoms): 333 to 1,323 s each on 16 vCPUs (AMD EPYC, Intel Xeon).", "r²SCAN response to a field in VASP, 4 runs (99 to 102 atoms): 865 to 2,069 s each on 16 vCPUs (AMD EPYC, Intel Xeon).", "r²SCAN+rVV10 force constants in VASP, 4 runs (99 to 102 atoms): 482 to 762 s each on 16 vCPUs (AMD EPYC, Intel Xeon).", "r²SCAN+rVV10 elastic constants in VASP, 6 runs (99 to 102 atoms): 737 to 1,438 s each on 16 vCPUs (AMD EPYC, Intel Xeon).", "HSE06 levels in VASP, 4 runs (99 to 102 atoms): 147 to 287 s each on 16 vCPUs (AMD EPYC, Intel Xeon).", "r²SCAN optical spectrum in VASP, 4 runs (99 to 102 atoms): 454 to 1,005 s each on 16 vCPUs (AMD EPYC, Intel Xeon).", "r²SCAN response to a field in VASP (again, by damped steps, as the Born charges had missed their sum rule) (99 atoms): 2,110 s on 16 vCPUs (Intel Xeon)."]}